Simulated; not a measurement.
{"formula": "Mg3SeS2", "space_group": "Cc", "property": "lattice thermal conductivity", "of": {"temperature_K": 600}, "method": {"name": "the phonons' Boltzmann equation with three-phonon, four-phonon and isotope scattering, and wave-like tunnelling between branches, on forces from r²SCAN", "program": "The DFT code, phono3py 4.13 and FourPhonon 1.3, with our own scripts for the force constants", "known_error": "In our test of r²SCAN near 300 K on 44 crystals that are bonded in three dimensions, it lay typically 13% above single crystals' measured values and 50% above polycrystals', and one in ten was off by a factor of 2."}, "notes": ["Se and S are ordered here on sites with like surroundings, over which a real sample may mix them at random. The conductivity is the ordered model's. Scattering by disorder is left out, so the disordered alloy's may be several times lower, above all where it mixes unlike masses.", "The conductivity is a mean over directions, for the perfect lattice as it is at 0 K, whether or not that survives to this temperature.", "The force constants were fitted to the forces in 142 randomly displaced supercells, with Born charges found by perturbation theory with r²SCAN.", "The strongest bonds set the cubic forces' share, which says little of a loosely held atom.", "The carriers' medians are weighted by the heat that each mode carries, and that of the free path needn't be the product of the other two. These medians follow whichever modes still carry the heat, so more scattering can raise them.", "Branches are counted from the lowest at each wavevector.", "The phonons' mesh has 810 wavevectors, and a listed mode's share of the heat is that of all its equivalent wavevectors together. The modes nearest Γ also stand for the longer waves that the mesh misses, so their shares, and those of the lowest frequencies, depend on the mesh. The four-phonon rates are sampled at random, so the lifetime and share of a mode that is scattered mostly that way can be far off.", "Tunnelling between branches is in the conductivity, and is left out of the shares of the heat and of the medians.", "The grains' walls are taken to scatter every phonon. The values by axis within one grain have the bulk crystal's tunnelling.", "This cell is nearly made up of copies of a smaller one, whose branches it folds together, so tunnelling's share isn't settled. In our test, on structures that a learned potential relaxed and with its forces, practically pure MgO, Si and AlN in cells of 16 to 64 atoms got 11 to 25% less conductivity than in their own cells, and up to 22% of it counted as tunnelling, against under 1%.", "An element's sites are numbered in the order in which the structure lists them.", "Wavevectors q are in the reciprocal axes of the conventional cell. After ≡ comes the shortest equivalent one.", "The remaining notes are on the crystal's structure and ground state.", "The gap in r²SCAN is typically 20 to 30% too narrow, by our tests."], "values": {"conductivity_W_per_m_K": 6.2, "conductivity_by_axis_W_per_m_K": {"a": 6.5, "b": 5.6, "c": 6.6}, "principal_conductivities_W_per_m_K": [5.6, 6.2, 6.7], "isotopically_pure_conductivity_W_per_m_K": 6.3, "conductivity_in_100_nm_grains_W_per_m_K": 4.1, "conductivity_by_axis_within_one_100_nm_grain_W_per_m_K": {"a": 4.2, "b": 3.6, "c": 4.4}, "frequency_below_which_heat_is_carried_in_100_nm_grains_cm-1": {"50%": 68, "90%": 165}, "percent_of_heat_by_the_lowest_three_branches_in_100_nm_grains": 59, "lattice_thermal_diffusivity_mm2_per_s": 3.6, "isochoric_heat_capacity_MJ_per_m3_K": 1.69, "heat_carriers": {"median_free_path_nm": 45, "median_speed_km_per_s": 3.0, "median_lifetime_ps": 14, "percent_of_heat_capacity_that_carries_half_the_heat": 1.2}, "frequency_below_which_heat_is_carried_cm-1": {"50%": 54, "90%": 146}, "percent_of_heat_by_frequency_cm-1": {"0 to 40": 30, "40 to 60": 27, "60 to 80": 17, "80 to 100": 5, "100 to 120": 4, "120 to 140": 5, "140 to 160": 5, "160 to 180": 2, "180 to 200": 2, "over 200": 3}, "percent_of_heat_by_branch": {"1": 25, "2": 27, "3": 20, "4": 3, "5": 2, "6": 1, "7 to 36": 21}, "modes_that_carry_the_most_heat": [{"branch": 3, "at": "q = (0, 1/5, 0)", "equivalent_wavevectors": 2, "frequency_cm-1": 32, "speed_km_per_s": 5.8, "lifetime_ps": 61, "percent_of_heat": 2.3}, {"branch": 3, "at": "q = (1/9, 1/5, 0)", "equivalent_wavevectors": 4, "frequency_cm-1": 44, "speed_km_per_s": 5.6, "lifetime_ps": 32, "percent_of_heat": 1.9}, {"branch": 3, "at": "q = (0, 1/5, 1/9)", "equivalent_wavevectors": 4, "frequency_cm-1": 43, "speed_km_per_s": 5.5, "lifetime_ps": 30, "percent_of_heat": 1.8}, {"branch": 3, "at": "q = (1/9, 0, 0)", "equivalent_wavevectors": 2, "frequency_cm-1": 35, "speed_km_per_s": 6.2, "lifetime_ps": 39, "percent_of_heat": 1.6}, {"branch": 3, "at": "q = (0, 0, 1/9)", "equivalent_wavevectors": 2, "frequency_cm-1": 35, "speed_km_per_s": 6.2, "lifetime_ps": 37, "percent_of_heat": 1.6}, {"branch": 2, "at": "q = (1/9, 1/5, 0)", "equivalent_wavevectors": 4, "frequency_cm-1": 26, "speed_km_per_s": 3.7, "lifetime_ps": 56, "percent_of_heat": 1.5}, {"branch": 2, "at": "q = (1/9, 0, −1/9)", "equivalent_wavevectors": 2, "frequency_cm-1": 21, "speed_km_per_s": 3.3, "lifetime_ps": 100, "percent_of_heat": 1.2}, {"branch": 3, "at": "q = (1/9, 0, −1/9)", "equivalent_wavevectors": 2, "frequency_cm-1": 34, "speed_km_per_s": 5.2, "lifetime_ps": 40, "percent_of_heat": 1.2}], "heat_capacity_weighted_anharmonic_linewidth_percent_of_frequency": 1.9, "cubic_forces_at_classical_thermal_displacements_percent_of_harmonic": 30, "four_phonon_percent_of_heat_carrying_phonons_scattering": 16, "tunnelling_percent_of_conductivity": null}, "structure": {"cell": {"a": 7.048, "b": 12.214, "c": 7.043, "beta": 109.4}, "sites": [["Mg", "4a", 0, 0.0828, 0], ["Mg", "4a", 0.0153, 0.2435, 0.5009], ["Mg", "4a", 0.0179, 0.4105, 0.013], ["Se", "4a", 0.3858, 0.0851, 0.1286], ["S", "4a", 0.3856, 0.2524, 0.6301], ["S", "4a", 0.3863, 0.4172, 0.1297]], "relaxed_in": "r²SCAN", "starting_structure": "a calculated one from the Alexandria database"}, "ground_state": {"method": "r²SCAN", "program": "dft", "energy_above_hull_meV_per_atom": 27, "magnetic_order": "none"}, "notes_on_the_results": {"notes": ["The direction of the lowest principal value lies along b.", "The conductivity would be 21% higher without four-phonon scattering, and 2% lower in the relaxation-time approximation.", "Our own correction for the longest sound waves, which phono3py's mesh samples poorly, gives 10% of the conductivity.", "Tunnelling isn't calculated again for the mean values without four-phonon scattering, with one isotope of each element and in grains, but is held at 0.28 W/(m K).", "By the fitted force constants, the lowest optical mode at Γ is 71 cm⁻¹, moving the atoms mostly along a, with 53% of its kinetic energy on Se, 29% on Mg (14% on Mg1) and 17% on S; and the lowest mode of the waves that double the cell, at the zone-boundary point q = (1, 0, 0) ≡ (0, 1, 0), is 52 cm⁻¹, with 59% of its kinetic energy on Se, 27% on Mg (16% on Mg3 and 11% on Mg1) and 13% on S (12% on S2).", "A separate calculation of its harmonic spectrum, by frozen waves, found no imaginary mode at its own wavevectors."]}, "run_times": {"this_property": ["Drawing of randomly displaced supercells: 1 s on 4 vCPUs (Intel Xeon).", "r²SCAN single point, 106 runs: from 5 s (36 atoms, 9 k-points) to 23 s (48 atoms, 9 k-points) on 16 vCPUs, summing to 21 min.", "r²SCAN single point, 37 runs: from 10 s (36 atoms, 2×2×2 k-mesh) to 2.0 min (48 atoms, 2×2×2 k-mesh) on 4 vCPUs, summing to 21 min.", "r²SCAN single point, 3 runs (60 atoms): from 3 s to 3 s (both of those: 2×2×2 k-mesh) on one H100 GPU, summing to 9 s.", "r²SCAN DFPT permittivity and Born charges with their ground state (12 atoms, 36 k-points, further k-points of its own for the field's response): 53 s on 4 vCPUs (AMD EPYC).", "phono3py and FourPhonon, phonon Boltzmann transport with three-phonon scattering and randomly sampled four-phonon processes, after a fit of force constants to given forces (12 atoms, 810 three-phonon q-points): 9.3 min on 16 vCPUs (AMD EPYC).", "Together these used 9.5 vCPU-hours and 9 s of an H100."]}}